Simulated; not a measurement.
{"fragment": "C2", "formula": "C2", "face": "HfN(100)", "about": "Part of a network of reactions for the thermal atomic layer deposition of HfN on itself. The slab was cut from the crystal at rev-vdW-DF2's lattice (a = 4.529 Å), and is 6.9 Å thick, with its lowest 50% of atoms held and Hf and N outermost. In rev-vdW-DF2 it had the lowest surface energy of 6 endings with the film's own formula, of 6 low-index faces that aren't polar, each in its smallest cell. In rev-vdW-DF2's tests of this slab with Cl, CO and an adatom, a finer k-mesh than the energies' moved an energy of adsorption by up to 0.02 eV (1.1%), a wider cell (where the site was the same) by 0.01 eV (0.6%), and more held layers by 0.07 eV (3.0%), where the percentages are of those energies' mean size. Its low work function can bring the program's warning of density in the vacuum, but 7.5 Å more vacuum moved the energies of NH₃, NH₂ and Br by at most 0.001 eV (0.1% of their binding). Vibrations are taken on a rigid slab, so by the reduced mass the stretch of a bond to one of its N, other than H's, can be a quarter or more too low.", "method": "Plane-wave PAW DFT. rev-vdW-DF2 made the structures and vibrations, from starts that learned potentials proposed, and r²SCAN+rVV10, optB88-vdW and RPBE are single points on those structures. optB88-vdW is close kin to rev-vdW-DF2, so their agreement shows little, and RPBE has no dispersion, so it binds large fragments too weakly. A star marks what is adsorbed. Each fragment is alone in its cell on a clean face, where a film that grows is crowded and rough. Energies are electronic, with no zero-point energy unless they say so. The slab is Hf40N40, with its lowest 40 atoms held, in a cell of 1.03 nm² by 22.5 Å, with a dipole correction. Its k-mesh is 2×2 shifted for structures and 3×3 for energies, which are extrapolated from a Gaussian smearing of 0.2 eV. Each energy had a search for lower electronic states. rev-vdW-DF2's also tested for a magnet, and the other methods have spin only where it found one. Free molecules and solids were relaxed in rev-vdW-DF2 too, in cells and meshes of their own, and each method has one cutoff for them and the slab. Atoms count as bonded within 1.22 times the sum of their covalent radii plus 0.1 Å, and hollows of different stacking aren't told apart. Wavenumbers are with the slab held still, so by the reduced mass the stretch of a bond to one of its atoms is too low, by up to about half where that atom is much the lighter.", "search": "The learned potential PET-MAD relaxed 40 starts, which were made by docking it at random sites. It then tried 16 changes to the lowest. Another learned potential relaxed 48 more starts. DFT relaxed 2 of the proposed structures.", "known_errors": ["Against 9 binding energies of H, O and small molecules on Ru, Rh and Ir, derived from measurements, the mean absolute error was 0.33 eV (29% of the mean size) in rev-vdW-DF2, 0.49 (43%) in r²SCAN+rVV10, 0.33 (29%) in optB88-vdW and 0.29 (25%) in RPBE. In rev-vdW-DF2, all of them were too strong. RPBE's error is mostly that of NH₃ and two alkanes, which it binds too weakly or not at all. In rev-vdW-DF2, 7 differences between them of over 0.2 eV (0.61 on average) were 25% off, and 100% had the right sign. So rev-vdW-DF2 missed our pass mark (0.2 eV and 25%, with differences under 50% off and 85% right in sign). Trends between faces are barely tested. No measured case had a halogen, a precursor or a large ligand, or was on Mo or a compound.", "No measured case had B, Si, P, a bare cluster or a C–C scission, and the error in an energy of formation grows with each atom.", "A random 75 early fragments were searched again, about three times as hard and from another seed. In rev-vdW-DF2 that found a state over 0.1 eV lower (3% of a mean formation energy) in 6 of them, by at most 0.8 eV. The larger ones among them had had about 50 to 65 starts on PET-MAD, where later ones have 112."], "formation_energy_eV": {"reaction": "2 CH4(g) → C2* + 4 H2(g)", "rev-vdW-DF2": 3.91, "r²SCAN+rVV10": 3.92, "optB88-vdW": 3.64, "RPBE": 4.2, "range": "0.56 eV, 14% of their mean size (0.28 eV without RPBE)", "signs": "agree"}, "formation_energy_per_atom_eV": {"rev-vdW-DF2": 1.95, "r²SCAN+rVV10": 1.96, "optB88-vdW": 1.82, "RPBE": 2.1}, "in_rev-vdW-DF2": {"bonded": "C to 2 Hf; C to 1 Hf", "bonds_to_the_slab_Å": {"C1–Hf(s)": [2.3, 2.58], "C2–Hf(s)": [2.18]}, "own_bonds_Å": {"C1–C2": 1.27}, "bader_charge_e": -1.27, "bader_charges_e": {"C1": -0.68, "C2": -0.59}, "work_function_eV": {"clean": 2.87, "with_it": 3.85}, "d_band_centre_of_the_bonded_atoms_when_clean_eV": 1.44, "largest_move_of_a_slab_atom_Å": 0.35, "wavenumbers_cm-1": "162 191 265 404 494 1795", "poses_and_their_eV_above_it_on_the_structures_mesh": [["C to 2 Hf; C to 1 Hf", 0.0], ["C to 2 Hf (×2)", 0.52]], "structure_Å": "C1 0.00 0.00 1.98; C2 0.39 -1.16 2.29; Hf(s) 0.59 -1.78 0.21; Hf(s) -0.40 1.20 0.06"}, "run_times": ["a search for a fragment's poses with the learned potential PET-MAD (82 atoms): 122 s on 16 vCPUs (AMD EPYC).", "relaxations with a learned potential, and not DFT (82 atoms): 5 s on one shared H100.", "rev-vdW-DF2 relaxation of a slab, 3 runs (80 to 82 atoms): 41 to 98 s each on 16 vCPUs (AMD EPYC, Intel Xeon).", "rev-vdW-DF2 single point on a slab, with a search for lower electronic states, 3 runs (80 to 82 atoms): 29 to 457 s each on 16 vCPUs (AMD EPYC).", "r²SCAN+rVV10 single point on a slab, with a search for lower electronic states, 2 runs (80 to 82 atoms): 157 to 399 s each on 16 vCPUs (AMD EPYC, Intel Xeon).", "optB88-vdW single point on a slab, with a search for lower electronic states, 2 runs (80 to 82 atoms): 135 to 164 s each on 16 vCPUs (Intel Xeon).", "RPBE single point on a slab, with a search for lower electronic states, 2 runs (80 to 82 atoms): 51 s each on 16 vCPUs (AMD EPYC).", "rev-vdW-DF2 force constants of an adsorbate by finite differences in the DFT code (82 atoms): 410 s on 16 vCPUs (AMD EPYC)."]}